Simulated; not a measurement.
{"formula": "Sr2PdPtIn4", "space_group": "Amm2", "property": "plasma frequency and Fermi velocity", "method": {"name": "r²SCAN", "program": "The DFT code and BoltzTraP2 26.3.1", "known_error": "In our tests on 28 metals, its plasma frequencies missed the measured ones by 13% in the median and were mostly too high, most of all in the magnets Fe and FeSn, at 1.7 and 2.6 times the measured."}, "notes": ["BoltzTraP2 interpolated the bands from 460 irreducible k-points. The sums over the Fermi surface are at 300 K, without spin–orbit coupling. The plasma frequency is Drude's, unscreened. All electrons are taken to have one mean free path λ, which isn't calculated. Correlations that make electrons heavier are left out."], "structure": {"cell": {"a": 7.938, "b": 4.508, "c": 11.015}, "sites": [["Sr", "2a", 0, 0, 0], ["Sr", "2b", 0.5, 0, 0.1197], ["Pd", "2a", 0, 0, 0.2791], ["Pt", "2b", 0.5, 0, 0.839], ["In", "4c", 0.1959, 0, 0.7123], ["In", "4c", 0.3046, 0, 0.4057]], "relaxed_in": "r²SCAN", "starting_structure": "a calculated one from the Open Quantum Materials Database"}, "values": {"plasma_frequency_eV": 4.06, "rms_fermi_velocity_1e5_m_per_s": 6.04, "resistivity_times_mean_free_path_1e-16_ohm_m2": 19.6, "lowest_plasma_frequency_eV": 3.51, "highest_plasma_frequency_eV": 4.43, "resistivity_times_mean_free_path_along_best_axis_1e-16_ohm_m2": 17.0, "resistivity_times_mean_free_path_along_worst_axis_1e-16_ohm_m2": 24.3}, "ground_state": {"method": "r²SCAN", "program": "dft", "energy_above_hull_meV_per_atom": 2, "magnetic_order": "none"}, "notes_on_the_results": {"notes": ["The plasma frequency is 4.43 eV along a, 4.18 along b and 3.51 along c, with a root mean square of 4.06. On their own k-mesh, these sums have 0.43 states per eV and atom at the Fermi level.", "The resistivity times λ is 17.0 × 10⁻¹⁶ Ω m² along a, 18.8 along b and 24.3 along c, with a harmonic mean of 19.6."]}, "run_times": {"this_property": ["r²SCAN single point with band energies (8 atoms, 240 k-points, bands at 75 k-points): 28 s on 4 vCPUs (AMD EPYC).", "r²SCAN single point with band energies, 4 runs (8 atoms, 240 k-points): from 17 s (bands at 460 k-points) to 31 s (bands at 320 k-points) on 16 vCPUs (AMD EPYC), summing to 95 s.", "BoltzTraP2, band interpolation and Boltzmann transport, 3 runs (8 atoms, 5 bands): from 6 s (201 irreducible k-points) to 7 s (460 irreducible k-points) on 4 vCPUs (AMD EPYC), summing to 20 s.", "Together these used 29 vCPU-minutes."]}}